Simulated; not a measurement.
{"formula": "Ca3Cu2Sn2P4", "space_group": "P-3m1", "property": "electric field gradients and quadrupole couplings", "method": {"name": "r²SCAN+rVV10", "program": "dft", "known_error": "In our tests on 74 crystals, 83 quadrupole couplings of various elements lay typically 10% from the measured ones, and within 25% four times in five, though small ones can be far off."}, "notes": ["The gradients are for atoms at rest. Vzz is the tensor's principal value of largest size. A coupling is the size of eQVzz/h, for the isotope's tabulated quadrupole moment Q (Stone, IAEA, INDC(NDS)-0833, 2021). A site's number counts its element's sites in the structure's order.", "Spin–orbit coupling is left out, which can move the gradients at and beside Sn. In our tests it moved some heavy elements' by next to nothing, and Bi's in Bi₂Se₃ by over half."], "caution": "The crystal's structure or ground state is in some doubt; see the notes after the results.", "structure": {"cell": {"a": 3.982, "c": 17.304}, "sites": [["Ca", "1a", 0, 0, 0], ["Ca", "2c", 0, 0, 0.227], ["Cu", "2d", "1/3", "2/3", 0.1144], ["Sn", "2d", "1/3", "2/3", 0.5882], ["P", "2d", "1/3", "2/3", 0.3312], ["P", "2d", "1/3", "2/3", 0.8865]], "relaxed_in": "r²SCAN+rVV10", "starting_structure": "a calculated one, made by putting other elements into a structure from the Materials Project or the Crystallography Open Database and relaxing it with the learned potential PET-OMat"}, "values": {"sites": {"Ca1": {"Vzz_1e21_V_per_m2": -0.63, "asymmetry": 0.0, "isotope": "43Ca", "quadrupole_coupling_size_MHz": 0.622, "highest_NQR_line_MHz": 0.133}, "Ca2": {"Vzz_1e21_V_per_m2": -0.19, "asymmetry": 0.0, "isotope": "43Ca", "quadrupole_coupling_size_MHz": 0.187, "highest_NQR_line_MHz": 0.04}, "Cu": {"Vzz_1e21_V_per_m2": 11.6, "asymmetry": 0.0, "Vzz_axis": "along c", "isotope": "63Cu", "quadrupole_coupling_size_MHz": 61.6, "highest_NQR_line_MHz": 30.8}, "Sn": {"Vzz_1e21_V_per_m2": -9.62, "asymmetry": 0.0}, "P1": {"Vzz_1e21_V_per_m2": -1.97, "asymmetry": 0.0}, "P2": {"Vzz_1e21_V_per_m2": -0.94, "asymmetry": 0.0}}}, "ground_state": {"method": "r²SCAN+rVV10", "program": "dft", "energy_above_hull_meV_per_atom": 10, "magnetic_order": "none"}, "notes_on_the_results": {"notes": ["By Löwdin's projections, Cu's d orbitals hold 9.74 electrons, and dxy + dx²−y² − (dxz + dyz)/2 − dz² is −0.04, with z along the axis of Vzz. These counts move charge from anions to cations, so they compare only between sites with like neighbours, and to about 0.03 electron. A positive imbalance makes Vzz more positive, but uneven p orbitals, which aren't counted, often outweigh it.", "At Ca1, Ca2, Sn, P1 and P2, a coarser mesh of k-points may change the gradient by up to a quarter, or by 0.04 × 10²¹ V/m² where it is small.", "The remaining notes are on the crystal's structure and ground state.", "The ground state's bands, in r²SCAN+rVV10, touch or overlap only slightly, and that functional can close a real gap."]}, "run_times": {"this_property": ["r²SCAN+rVV10 single point with electric field gradients, 2 runs (11 atoms): 10 s (441 k-points) and 15 s (972 k-points) on 16 vCPUs (AMD EPYC).", "r²SCAN+rVV10 single point (11 atoms, 441 k-points): 13 s on 16 vCPUs (AMD EPYC).", "Together these used 10 vCPU-minutes."]}}